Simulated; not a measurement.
{"formula": "Nb6WSn", "space_group": "Pm-3", "property": "relaxed structure and formation energy", "method": {"name": "r²SCAN", "program": "dft", "known_error": "On alloys and other crystals with few anions or none in our tests, it missed measured formation enthalpies by 0.05 eV per atom and volumes by 1.5% on average. Its competing phases and elements may have used any of our builds. Put on one zero, their energies agreed within 0.13 meV per atom in nine of ten, but about one magnetic run in fifty ended in another state."}, "notes": ["A learned potential took the relaxation's first steps, and DFT finished it. No distortion of lower symmetry was looked for, except any that an order of spins or orbitals brings, so the crystal may be unstable against one.", "The values with spin–orbit coupling rest on a further run, with no atom moved. All the others leave it out.", "The hull is built from a list of measured and predicted phases of these elements, in the same method. Most of those were relaxed by a learned potential and then loosely by DFT, which in a few left the potential's cell as it was.", "In our tests the cohesive energies of 22 transition metals missed by 0.4 eV per atom on average, and a compound carries its elements' errors in proportion.", "The states at the Fermi level are averaged over about 0.1 eV.", "The formation energy is relative to bcc Nb, bcc W and grey Sn.", "Our list of phases has no other structure of this formula, so none was compared.", "r²SCAN puts grey tin, the reference for Sn, about 0.1 eV per atom too far below white tin, the metal (against the real difference in Mehl et al., arXiv:2010.07168). So a metal's formation energy can be about 0.1 eV too high for each Sn atom, as our fit to measured intermetallics also finds, with a wide scatter. That changes its energy above the hull only where elemental Sn is a competing phase."], "values": {"formation_energy_eV_per_atom": -0.128, "energy_above_hull_meV_per_atom": 10, "cohesive_energy_eV_per_atom": 6.36, "band_gap_eV": 0.0, "states_at_fermi_level_per_eV_per_atom": 0.59, "unenhanced_sommerfeld_coefficient_mJ_per_K2_per_mol_of_atoms": 1.4, "density_g_per_cm3": 9.84, "volume_Å3_per_atom": 18.13, "magnetic_order": "none", "formation_energy_with_spin_orbit_eV_per_atom": -0.127, "band_gap_with_spin_orbit_eV": 0.0, "states_at_fermi_level_with_spin_orbit_per_eV_per_atom": 0.6, "dimensions_of_bonding": 3, "is_polar": false, "nearest_neighbours_Å": {"Nb–Nb": 2.52, "Nb–W": 2.91, "Nb–Sn": 2.96}, "neighbours": {"Nb": "10 Nb (1 at 2.52, 1 at 2.73 and 8 at 3.22 Å), 2 W at 2.91 Å and 2 Sn at 2.96 Å", "W": "12 Nb at 2.91 Å [distorted icosahedron]", "Sn": "12 Nb at 2.96 Å [icosahedron]"}, "lowest_mixture_of_other_formulas": [{"formula": "Nb12WSn3", "space_group": "Pmmm", "share_of_atoms": 0.667, "formation_energy_eV_per_atom": -0.193, "structure_is_from": "Alexandria"}, {"formula": "NbW", "space_group": "Fd-3m", "share_of_atoms": 0.167, "formation_energy_eV_per_atom": -0.058, "structure_is_from": "OQMD"}, {"formula": "Nb", "share_of_atoms": 0.167}], "energy_above_that_mixture_meV_per_atom": 10}, "structure": {"cell": {"a": 5.254}, "sites": [["Nb", "6f", 0.2397, 0, 0.5], ["W", "1a", 0, 0, 0], ["Sn", "1b", 0.5, 0.5, 0.5]], "relaxed_in": "r²SCAN", "before_relaxation": {"source": "a calculated one from the Alexandria database", "space_group": "Pm-3", "cell": {"a": 5.278}, "sites": [["Nb", "6f", 0.2418, 0, 0.5], ["W", "1a", 0, 0, 0], ["Sn", "1b", 0.5, 0.5, 0.5]]}}, "notes_on_the_results": {"notes": ["No lower state came from starting with parallel spins."]}, "run_times": {"relaxation_and_ground_state": ["The learned potential PET-MAD, first guess at the structure, which DFT may not use (8 atoms): 15 s on 4 vCPUs (Intel Xeon).", "r²SCAN single point, 5 runs (8 atoms): from 7 s (250 k-points, light settings) to 12 s (686 k-points) on 4 vCPUs (AMD EPYC), summing to 48 s.", "r²SCAN relaxation (8 atoms, 250 k-points, 5 steps): 12 s on 4 vCPUs (AMD EPYC).", "r²SCAN single point with band energies (8 atoms, 432 k-points, bands at 100 k-points): 16 s on 4 vCPUs (AMD EPYC).", "r²SCAN single point with density of states (8 atoms, 128 k-points, 1,024-point k-mesh for the density of states): 11 s on 4 vCPUs (AMD EPYC).", "r²SCAN+SOC single point with density of states (8 atoms, 128 k-points, 1,024-point k-mesh for the density of states): 11 s on 16 vCPUs (AMD EPYC).", "Together these used 9.7 vCPU-minutes."]}}